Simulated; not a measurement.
{"formula": "La2(CN2)NI", "space_group": "Cmmm", "property": "electric field gradients and quadrupole couplings", "method": {"name": "r²SCAN", "program": "dft", "known_error": "In our tests on 74 crystals, 83 quadrupole couplings of various elements lay typically 10% from the measured ones, and within 25% four times in five, though small ones can be far off."}, "notes": ["The gradients are for atoms at rest. Vzz is the tensor's principal value of largest size. A coupling is the size of eQVzz/h, for the isotope's tabulated quadrupole moment Q (Stone, IAEA, INDC(NDS)-0833, 2021). A site's number counts its element's sites in the structure's order.", "Spin–orbit coupling is left out, which can move the gradients at and beside I. In our tests it moved some heavy elements' by next to nothing, and Bi's in Bi₂Se₃ by over half.", "The remaining notes are on the crystal's structure and ground state.", "The gap in r²SCAN is typically 20 to 30% too narrow, by our tests."], "structure": {"cell": {"a": 9.835, "b": 13.999, "c": 4.022}, "sites": [["La", "4g", 0.2233, 0, 0], ["La", "4j", 0, 0.3662, 0.5], ["C", "4e", 0.25, 0.25, 0], ["N", "4h", 0.3494, 0, 0.5], ["N", "8p", 0.1756, 0.3209, 0], ["I", "4j", 0, 0.1293, 0.5]], "relaxed_in": "r²SCAN", "starting_structure": "a calculated one, made by putting other elements into a structure from the Materials Project or the Crystallography Open Database and relaxing it with the learned potential PET-OMat"}, "values": {"sites": {"La1": {"Vzz_1e21_V_per_m2": -16.2, "asymmetry": 0.37, "isotope": "139La", "quadrupole_coupling_size_MHz": 80.5, "highest_NQR_line_MHz": 17.0}, "La2": {"Vzz_1e21_V_per_m2": 13.4, "asymmetry": 0.14, "isotope": "139La", "quadrupole_coupling_size_MHz": 66.9, "highest_NQR_line_MHz": 14.3}, "C": {"Vzz_1e21_V_per_m2": -3.95, "asymmetry": 0.02}, "N1": {"Vzz_1e21_V_per_m2": 1.05, "asymmetry": 0.12, "isotope": "14N", "quadrupole_coupling_size_MHz": 0.518, "highest_NQR_line_MHz": 0.404}, "N2": {"Vzz_1e21_V_per_m2": 1.65, "asymmetry": 0.2, "isotope": "14N", "quadrupole_coupling_size_MHz": 0.815, "highest_NQR_line_MHz": 0.652}, "I": {"Vzz_1e21_V_per_m2": 1.29, "asymmetry": 0.29, "Vzz_axis": "along c", "isotope": "127I", "quadrupole_coupling_size_MHz": 21.5, "highest_NQR_line_MHz": 6.35}}}, "ground_state": {"method": "r²SCAN", "program": "dft", "energy_above_hull_meV_per_atom": 0, "magnetic_order": "none"}, "notes_on_the_results": {"notes": ["By Löwdin's projections, I's p orbital along the axis of Vzz holds 1.78 electrons, and the two across it 1.77 each on average. These counts move charge from anions to cations, so they compare only between sites with like neighbours, and to about 0.03 electron. In our tests an imbalance of under 0.2 electron followed the gradient poorly."]}, "run_times": {"this_property": ["r²SCAN single point with electric field gradients (14 atoms, 144 k-points): 24 s on 4 vCPUs (Intel Xeon).", "r²SCAN single point (14 atoms, 144 k-points): 31 s on 4 vCPUs (Intel Xeon).", "Together these used 3.7 vCPU-minutes."]}}